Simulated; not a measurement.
{"formula": "Mg3CdTe4", "space_group": "P-43m", "property": "a dopant's or impurity's charge states, levels and formation energy", "of": {"defect": "interstitial W"}, "series": ["Guests between the atoms in Mg3CdTe4 (P-43m)", "W between the atoms in different crystals"], "results": {"r²SCAN+rVV10": {"method": {"name": "r²SCAN+rVV10 supercell at one k-point, searched from several starting structures in PBEsol, with more supplied afterwards, corrected for its size, and set against HSE06's band edges, with the energies of the states that are stable or nearly so from a larger supercell of 96 atoms", "program": "VASP 6.6.1 for the supercells and the alignment of the band edges, and our DFT code for the host's permittivities, gap in HSE06 and competing phases, with our own scripts for the search, the relaxations and the size correction", "known_error": "As it's run here, against 10 measured levels of interstitials (all in Si or Ge), this method was 0.08 eV off on average, or 7% of the gap (18% at worst), where guessing mid-gap is 27% off. Any that it didn't find in the gap (2) count as at its edge. That passed our mark. As it's run here, against 33 measured levels of 4d and 5d metals on a site (21 in Si or Ge), this method was 0.18 eV off on average, or 14% of the gap (35% at worst), and mostly too high, where guessing mid-gap is 26% off. Any that it didn't find in the gap (5) count as at its edge. That passed our mark. The tests of the method as it's run here weren't blind: the calculation, and our rules for which values count, were refined after results on those cases had been seen, though nothing was fitted to them. Formation energies were checked only for 8 interstitial 3d metals in Si, and were 0.43 eV (16%) from measured ones on average, and mostly too low.", "formation_energies": "They are VASP's, all lowered by 0.06 eV, which is our DFT code's difference from it on single points at a charge of +1, each with its own elements. That is because VASP's PAW files here are lighter."}, "values": {"host_band_gap_in_HSE06_eV": 2.75, "stable_charges": [4, 3, 2, 1, 0, -1], "transition_levels": [{"charges": "+4/+3", "above_valence_band_eV": 0.05, "below_conduction_band_eV": 2.71}, {"charges": "+3/+2", "above_valence_band_eV": 0.75, "below_conduction_band_eV": 2.0}, {"charges": "+2/+1", "above_valence_band_eV": 1.12, "below_conduction_band_eV": 1.63}, {"charges": "+1/0", "above_valence_band_eV": 2.09, "below_conduction_band_eV": 0.66}, {"charges": "0/-1", "above_valence_band_eV": 2.5, "below_conduction_band_eV": 0.25}], "formation_energy_with_fermi_level_at_valence_band_top_eV": {"+4": 2.06, "+3": 2.11, "+2": 2.86, "+1": 3.98, "0": 6.07, "-1": 8.57, "-2": 11.78}, "formation_energy_with_fermi_level_in_mid_gap_eV": 5.36, "growth_for_these_energies": {"favours_the_defect": "most", "chemical_potentials_from_elements_at_0_K_eV": {"W": 0.0}, "in_equilibrium_with": ["elemental W"]}, "unpaired_electrons": {"+4": 2, "+3": 3, "+2": null, "+1": 5, "0": 4, "-1": 3}, "further_charges_may_be_stable": true}, "bader_charges": {"method": "Bader's partition of r²SCAN+rVV10's density in our DFT code, on VASP's structures and spins, in units of e. They are usually much smaller than formal charges.", "by_the_cell's_charge": {"+4": {"guest": 0.94, "nearest_neighbours": [{"element": "Te", "count": 4, "mean_charge": -0.96, "in_the_perfect_crystal": -1.36}]}, "+3": {"guest": 0.82, "nearest_neighbours": [{"element": "Mg", "count": 3, "mean_charge": 1.62, "in_the_perfect_crystal": 1.6}, {"element": "Cd", "count": 1, "mean_charge": 0.64, "in_the_perfect_crystal": 0.62}, {"element": "Te", "count": 6, "mean_charge": -1.19, "in_the_perfect_crystal": -1.36}]}, "+2": {"guest": 0.61, "nearest_neighbours": [{"element": "Mg", "count": 3, "mean_charge": 1.61, "in_the_perfect_crystal": 1.6}, {"element": "Cd", "count": 1, "mean_charge": 0.57, "in_the_perfect_crystal": 0.62}, {"element": "Te", "count": 6, "mean_charge": -1.24, "in_the_perfect_crystal": -1.36}]}, "+1": {"guest": 0.07, "nearest_neighbours": [{"element": "Mg", "count": 6, "mean_charge": 1.61, "in_the_perfect_crystal": 1.6}, {"element": "Te", "count": 4, "mean_charge": -1.3, "in_the_perfect_crystal": -1.36}]}, "0": {"guest": 0.27, "nearest_neighbours": [{"element": "Cd", "count": 1, "mean_charge": 0.33, "in_the_perfect_crystal": 0.62}, {"element": "Te", "count": 4, "mean_charge": -1.35, "in_the_perfect_crystal": -1.36}]}, "−1": {"guest": -0.37, "nearest_neighbours": [{"element": "Mg", "count": 3, "mean_charge": 1.59, "in_the_perfect_crystal": 1.6}, {"element": "Cd", "count": 1, "mean_charge": 0.25, "in_the_perfect_crystal": 0.62}, {"element": "Te", "count": 3, "mean_charge": -1.34, "in_the_perfect_crystal": -1.36}]}}}, "second_code": {"method": "Our DFT code repeated the stable states in r²SCAN+rVV10 as single points on VASP's structures and spins, with its own PAW files and its own energies of the elements. It then searched each for a lower electronic state, with the spin free and the atoms held. The structures, the band edges, any change in a larger supercell and any hydrogen-like estimate are taken from the first calculation, so those aren't checked.", "levels_above_valence_band": {"(+4/+3)": {"VASP_eV": 0.05, "dft_eV": 0.0, "difference_as_percent_of_the_gap": -1.7}, "(+3/+2)": {"VASP_eV": 0.75, "dft_eV": 0.79, "difference_as_percent_of_the_gap": 1.3}, "(+2/+1)": {"VASP_eV": 1.12, "dft_eV": 1.16, "difference_as_percent_of_the_gap": 1.1}, "(+1/0)": {"VASP_eV": 2.09, "dft_eV": 2.09, "difference_as_percent_of_the_gap": 0.0}, "(0/−1)": {"VASP_eV": 2.5, "dft_eV": 2.53, "difference_as_percent_of_the_gap": 0.9}}, "formation_energy_from_the_elements_in_mid_gap": {"VASP_eV": 5.42, "dft_eV": 5.36, "difference_as_percent": -1.1}, "search_by_charge": {"+4": "It found no state more than 0.05 eV lower.", "+3": "It found no state more than 0.05 eV lower.", "+2": "It found no state more than 0.05 eV lower.", "+1": "It found no state more than 0.05 eV lower.", "0": "It found no state more than 0.05 eV lower.", "−1": "It found no state more than 0.05 eV lower."}}}, "HSE06": {"method": {"name": "HSE06 supercell at one k-point, with the atoms relaxed from where r²SCAN+rVV10 left them after a search in PBEsol, and also from where the other hybrid did, and from the structures that were supplied afterwards, and corrected for its size, with r²SCAN+rVV10's changes of energy in a larger supercell of 96 atoms", "program": "Our DFT code, after the semilocal runs in VASP 6.6.1, with our own scripts for the search, the relaxations and the size correction", "known_error": "As it's run here, against 9 measured levels of interstitials (all in Si or Ge), this method was 0.13 eV off on average, or 12% of the gap (28% at worst), where guessing mid-gap is 26% off. Any that it didn't find in the gap (2) count as at its edge. That missed our pass mark, since it lacked over a fifth of the levels. It gave no value for 1 more. As it's run here, against 33 measured levels of 4d and 5d metals on a site (21 in Si or Ge), this method was 0.12 eV off on average, or 10% of the gap (32% at worst), and mostly too high, where guessing mid-gap is 26% off. Any that it didn't find in the gap (6) count as at its edge. That passed our mark. The tests of the method as it's run here weren't blind: the calculation, and our rules for which values count, were refined after results on those cases had been seen, though nothing was fitted to them."}, "values": {"host_band_gap_eV": 2.75, "stable_charges": [3, 2, 1, 0, -1], "transition_levels": [{"charges": "+3/+2", "above_valence_band_eV": 0.76, "below_conduction_band_eV": 1.99}, {"charges": "+2/+1", "above_valence_band_eV": 1.1, "below_conduction_band_eV": 1.65}, {"charges": "+1/0", "above_valence_band_eV": 2.09, "below_conduction_band_eV": 0.66}, {"charges": "0/-1", "above_valence_band_eV": 2.6, "below_conduction_band_eV": 0.15}], "capture_of_a_carrier": {"charge_before": 3, "captures": "electron", "zero_phonon_line_eV": 1.99, "relaxation_energy_eV": 0.24, "mean_phonon_energy_meV": 24, "huang_rhys_factor": 10.0, "classical_barrier_to_nonradiative_capture_eV": 3.27, "emission_peak_if_radiative_eV": 1.75, "emission_width_at_300_K_eV": 0.27}, "further_charges_may_be_stable": true}}, "DD-RSH-CAM": {"method": {"name": "DD-RSH-CAM supercell at one k-point, with the atoms relaxed from where r²SCAN+rVV10 left them after a search in PBEsol, and from the structures that were supplied afterwards, and corrected for its size, with r²SCAN+rVV10's changes of energy in a larger supercell of 96 atoms", "program": "Our DFT code, after the semilocal runs in VASP 6.6.1, with our own scripts for the search, the relaxations and the size correction", "known_error": "As it's run here, against 9 measured levels of interstitials (all in Si or Ge), this method was 0.23 eV off on average, or 20% of the gap (54% at worst), and mostly too high, where guessing mid-gap is 26% off. Any that it didn't find in the gap (2) count as at its edge. That missed our pass mark, since it lacked over a fifth of the levels. It gave no value for 1 more. As it's run here, against 31 measured levels of 4d and 5d metals on a site (21 in Si or Ge), this method was 0.17 eV off on average, or 13% of the gap (32% at worst), and mostly too high, where guessing mid-gap is 25% off. Any that it didn't find in the gap (6) count as at its edge. That passed our mark. It gave no value for 2 more. The tests of the method as it's run here weren't blind: the calculation, and our rules for which values count, were refined after results on those cases had been seen, though nothing was fitted to them."}, "values": {"host_band_gap_eV": 3.35, "stable_charges": [3, 2, 1, 0, -1], "transition_levels": [{"charges": "+3/+2", "above_valence_band_eV": 0.98, "below_conduction_band_eV": 2.38}, {"charges": "+2/+1", "above_valence_band_eV": 1.37, "below_conduction_band_eV": 1.99}, {"charges": "+1/0", "above_valence_band_eV": 2.54, "below_conduction_band_eV": 0.82}, {"charges": "0/-1", "above_valence_band_eV": 3.11, "below_conduction_band_eV": 0.25}], "capture_of_a_carrier": {"charge_before": 2, "captures": "electron", "zero_phonon_line_eV": 1.99, "relaxation_energy_eV": 1.08, "mean_phonon_energy_meV": null, "huang_rhys_factor": null, "classical_barrier_to_nonradiative_capture_eV": null, "emission_peak_if_radiative_eV": 0.9, "emission_width_at_300_K_eV": null}, "further_charges_may_be_stable": true}}}, "formation_energy_from_the_elements_in_mid_gap": {"about": "The guest comes from its element at 0 K, and any atom that it replaces returns to its own, so no compound limits their chemical potentials. The Fermi level is in the middle of HSE06's gap, and each method has its own lowest charge there. The elements have r²SCAN's structures and magnetic orders in each method, but for weak moments and moves worth under 0.05 eV, and any change that r²SCAN found in a larger supercell is added in each. Unless it's noted otherwise, the r²SCAN and rev-vdW-DF2 values are VASP's, shifted by our DFT code's difference from it on single points in r²SCAN. The HSE06 value comes from the same code and supercells as its levels, with no dispersion forces. The rev-vdW-DF2 value comes from single points in VASP on r²SCAN's structures and spins, at each charge within 0.5 eV of the lowest in r²SCAN. HSE06's and rev-vdW-DF2's formation energies haven't been checked against measurements. The charge in mid-gap is +1 in r²SCAN+rVV10, +1 in HSE06, +2 in rev-vdW-DF2. HSE06's value rests on elemental W, and a hybrid is poorly suited to a metal with partly filled d bands.", "r²SCAN+rVV10": {"program": "VASP, shifted towards our DFT code", "charge": 1, "energy_eV": 5.36}, "HSE06": {"program": "our DFT code", "charge": 1, "energy_eV": 5.17, "by_charge_with_fermi_level_at_valence_band_top_eV": {"+3": 1.93, "+2": 2.69, "+1": 3.8, "0": 5.89, "−1": 8.49}}, "rev-vdW-DF2": {"program": "VASP, shifted towards our DFT code", "charge": 2, "energy_eV": 5.64}, "agreement": {"on_the_sign": "they agree", "spread_eV": 0.47, "spread_as_percent_of_the_mean_size": 9}}, "explaining_quantities": {"about": "These are for the first supercell, and the charges that came out stable, except those whose energy is only an estimate. Each functional relaxes from the last one's structure, and stops once it's predicted to gain under 8 meV more (16 in r²SCAN, after its first step), so distances may be a few hundredths of an Å off its own minimum, or still the last one's. One k-point can split bonds that should be equal, by as much as 6% for a soft centre in a narrow gap, and so a splitting of that size doesn't show a real distortion. A guest's move off its site may be false too. Orbitals are Kohn–Sham ones at the supercell's one k-point, which misses the band edges, and count from that functional's own valence-band top with no correction for the cell's charge, so they aren't transition levels. The nearest atoms needn't all be bonded.", "host_band_edges_on_r²SCAN+rVV10's_structure_with_the_mean_potentials_aligned": {"r²SCAN+rVV10": {"valence_band_top_eV": 0.0, "conduction_band_bottom_eV": 2.4}, "HSE06": {"valence_band_top_eV": -0.29, "conduction_band_bottom_eV": 2.46}}, "host_static_permittivity_in_r²SCAN_principal_values": [7.9, 7.9, 7.9], "r²SCAN+rVV10": {"moments_and_shares": "within VASP's atomic spheres", "by_charge": {"+4": {"no_atom_moved_in_this_functional": true, "nearest_atoms_Å": {"Te": [2.61, 2.61, 2.68, 2.68]}, "largest_move_of_a_host_atom_Å": 3.24, "the_cell's_moment_μB": 2, "moment_on_the_guest_μB": 1.61, "highest_filled_orbital": {"eV": -0.1, "percent_on_the_guest": 59}, "lowest_empty_orbital": {"eV": 1.21, "percent_on_the_guest": 70}}, "+3": {"nearest_atoms_Å": {"Te": [2.98, 2.98, 2.99, 3.0, 3.01, 3.02], "Mg": [3.12, 3.18, 3.18], "Cd": [3.15]}, "largest_move_of_a_host_atom_Å": 0.37, "the_cell's_moment_μB": 3, "moment_on_the_guest_μB": 2.55, "highest_filled_orbital": {"eV": -0.28, "percent_on_the_guest": 23}, "lowest_empty_orbital": {"eV": 1.51, "percent_on_the_guest": 82}}, "+2": {"is_settled": false, "nearest_atoms_Å": {"Cd": [2.9], "Te": [2.98, 3.01, 3.02, 3.02, 3.03, 3.14], "Mg": [3.07, 3.2, 3.2]}, "largest_move_of_a_host_atom_Å": 0.39, "the_cell's_moment_μB": 2, "moment_on_the_guest_μB": 1.72, "highest_filled_orbital": {"eV": 1.04, "percent_on_the_guest": 75}, "lowest_empty_orbital": {"eV": 1.84, "percent_on_the_guest": 84}}, "+1": {"nearest_atoms_Å": {"Te": [2.83, 2.84, 2.86, 2.86], "Mg": [3.19, 3.22, 3.23, 3.24, 3.26, 3.31]}, "largest_move_of_a_host_atom_Å": 0.27, "the_cell's_moment_μB": 5, "moment_on_the_guest_μB": 3.4, "highest_filled_orbital": {"eV": 1.06, "percent_on_the_guest": 71}, "lowest_empty_orbital": {"eV": 2.38, "percent_on_the_guest": 23}}, "0": {"nearest_atoms_Å": {"Cd": [2.69], "Te": [2.78, 2.79, 3.05, 3.24], "Mg": [3.3, 3.35]}, "largest_move_of_a_host_atom_Å": 0.52, "the_cell's_moment_μB": 4, "moment_on_the_guest_μB": 3.03, "highest_filled_orbital": {"eV": 1.51, "percent_on_the_guest": 43}, "lowest_empty_orbital": {"eV": 2.97, "percent_on_the_guest": 74}}, "-1": {"no_atom_moved_in_this_functional": true, "nearest_atoms_Å": {"Cd": [2.71], "Te": [2.76, 2.77, 2.92], "Mg": [2.8, 3.03, 3.11]}, "largest_move_of_a_host_atom_Å": 1.86, "the_cell's_moment_μB": 3, "moment_on_the_guest_μB": 2.32, "highest_filled_orbital": {"eV": 1.57, "percent_on_the_guest": 56}, "lowest_empty_orbital": {"eV": 2.65, "percent_on_the_guest": 72}}}}, "HSE06": {"moments_and_shares": "Hirshfeld's and Voronoi's, in our DFT code", "by_charge": {"+3": {"nearest_atoms_Å": {"Te": [2.94, 2.95, 2.95, 2.97, 2.98, 2.98], "Mg": [3.13, 3.19, 3.19], "Cd": [3.16]}, "largest_move_of_a_host_atom_Å": 0.38, "the_cell's_moment_μB": 3, "moment_on_the_guest_μB": 2.5, "highest_filled_orbital": {"eV": -0.3, "percent_on_the_guest": 9}, "lowest_empty_orbital": {"eV": 2.12, "percent_on_the_guest": 56}}, "+2": {"nearest_atoms_Å": {"Cd": [2.91], "Te": [2.97, 2.99, 3.0, 3.0, 3.01, 3.1], "Mg": [3.08, 3.2, 3.2]}, "largest_move_of_a_host_atom_Å": 0.38, "the_cell's_moment_μB": 2, "moment_on_the_guest_μB": 1.71, "highest_filled_orbital": {"eV": 1.02, "percent_on_the_guest": 56}, "lowest_empty_orbital": {"eV": 2.52, "percent_on_the_guest": 58}}, "+1": {"nearest_atoms_Å": {"Te": [2.82, 2.84, 2.86, 2.86], "Mg": [3.2, 3.23, 3.23, 3.25, 3.27, 3.31]}, "largest_move_of_a_host_atom_Å": 0.27, "the_cell's_moment_μB": 5, "moment_on_the_guest_μB": 3.5, "highest_filled_orbital": {"eV": 1.06, "percent_on_the_guest": 48}, "lowest_empty_orbital": {"eV": 2.92, "percent_on_the_guest": 15}}, "0": {"nearest_atoms_Å": {"Cd": [2.69], "Te": [2.76, 2.77, 3.07, 3.27], "Mg": [3.32, 3.36]}, "largest_move_of_a_host_atom_Å": 0.53, "the_cell's_moment_μB": 4, "moment_on_the_guest_μB": 3.18, "highest_filled_orbital": {"eV": 1.59, "percent_on_the_guest": 27}, "lowest_empty_orbital": {"eV": 3.54, "percent_on_the_guest": 11}}, "-1": {"nearest_atoms_Å": {"Cd": [2.72], "Te": [2.75, 2.75, 2.91], "Mg": [2.82, 3.05, 3.13]}, "largest_move_of_a_host_atom_Å": 1.85, "the_cell's_moment_μB": 3, "moment_on_the_guest_μB": 2.4, "highest_filled_orbital": {"eV": 1.69, "percent_on_the_guest": 34}, "lowest_empty_orbital": {"eV": 3.2, "percent_on_the_guest": 36}}}}, "DD-RSH-CAM": {"moments_and_shares": "Hirshfeld's and Voronoi's, in our DFT code", "by_charge": {"+3": {"nearest_atoms_Å": {"Te": [2.94, 2.94, 2.95, 2.97, 2.98, 2.98], "Mg": [3.14, 3.19, 3.19], "Cd": [3.19]}, "largest_move_of_a_host_atom_Å": 0.4, "the_cell's_moment_μB": 3, "moment_on_the_guest_μB": 2.59, "highest_filled_orbital": {"eV": -0.35, "percent_on_the_guest": 3}, "lowest_empty_orbital": {"eV": 2.82, "percent_on_the_guest": 52}}, "+2": {"nearest_atoms_Å": {"Te": [2.92, 2.93, 2.94, 2.94, 3.06], "Mg": [3.05, 3.05, 3.12], "Cd": [3.11]}, "largest_move_of_a_host_atom_Å": 0.44, "the_cell's_moment_μB": 4, "moment_on_the_guest_μB": 3.18, "highest_filled_orbital": {"eV": 0.68, "percent_on_the_guest": 39}, "lowest_empty_orbital": {"eV": 3.24, "percent_on_the_guest": 38}}, "+1": {"nearest_atoms_Å": {"Te": [2.82, 2.83, 2.85, 2.85], "Mg": [3.21, 3.24, 3.24, 3.26, 3.27, 3.31]}, "largest_move_of_a_host_atom_Å": 0.26, "the_cell's_moment_μB": 5, "moment_on_the_guest_μB": 3.6, "highest_filled_orbital": {"eV": 0.95, "percent_on_the_guest": 46}, "lowest_empty_orbital": {"eV": 3.54, "percent_on_the_guest": 16}}, "0": {"nearest_atoms_Å": {"Cd": [2.71], "Te": [2.76, 2.77, 3.08, 3.28], "Mg": [3.33, 3.37]}, "largest_move_of_a_host_atom_Å": 0.52, "the_cell's_moment_μB": 4, "moment_on_the_guest_μB": 3.31, "highest_filled_orbital": {"eV": 1.8, "percent_on_the_guest": 26}, "lowest_empty_orbital": {"eV": 4.14, "percent_on_the_guest": 11}}, "-1": {"nearest_atoms_Å": {"Cd": [2.74], "Te": [2.75, 2.75, 2.92], "Mg": [2.84, 3.05, 3.13]}, "largest_move_of_a_host_atom_Å": 1.85, "the_cell's_moment_μB": 3, "moment_on_the_guest_μB": 2.57, "highest_filled_orbital": {"eV": 1.89, "percent_on_the_guest": 33}, "lowest_empty_orbital": {"eV": 3.87, "percent_on_the_guest": 31}}}}}, "structure": {"host": {"relaxed_in": "r²SCAN+rVV10", "relaxed_by": "our DFT code", "cell": {"a": 6.458}, "sites": [["Mg", "3c", 0, 0.5, 0.5], ["Cd", "1a", 0, 0, 0], ["Te", "4e", 0.2529, 0.2529, 0.2529]], "starting_structure": "an ordered model of a disordered alloy, made by putting other elements into a structure from the Materials Project or the Crystallography Open Database and relaxing it with the learned potential PET-OMat"}, "defect_in_r²SCAN+rVV10": {"supercell_vectors_Å": [[6.458, -6.458, 6.458], [6.458, -6.458, -6.458], [6.458, 12.917, 0.0]], "the_16_nearest_atoms_from_the_guest_by_charge_Å": {"+4": [["Te", 1.53, 1.53, 1.46], ["Te", -1.53, -1.54, 1.46], ["Te", 1.56, -1.56, -1.52], ["Te", -1.56, 1.55, -1.52], ["Mg", 0.0, 0.0, -3.27], ["Mg", -3.25, 0.03, 3.19], ["Mg", 3.25, -0.04, 3.19], ["Mg", -0.02, 3.26, 3.19], ["Mg", 0.02, -3.27, 3.19], ["Mg", 0.09, 3.39, -3.26], ["Mg", 3.41, 0.1, -3.25], ["Mg", -0.09, -3.4, -3.26], ["Mg", -3.41, -0.11, -3.25], ["Cd", -3.33, -3.34, -0.14], ["Cd", 3.35, 3.33, -0.15], ["Cd", -3.43, 3.44, 0.17]], "+3": [["Te", -2.98, 0.0, -0.01], ["Te", -0.02, 0.01, 2.98], ["Te", 0.06, 2.99, -0.01], ["Te", 3.0, 0.04, 0.02], ["Te", -0.04, 0.03, -3.01], ["Te", -0.09, -3.01, 0.02], ["Mg", -1.8, 1.84, -1.77], ["Cd", 1.79, -1.84, -1.81], ["Mg", 1.83, 1.83, 1.85], ["Mg", -1.86, -1.79, 1.85], ["Mg", 1.59, -4.82, 1.55], ["Mg", -1.6, 4.82, 1.55], ["Mg", 1.62, 1.64, -4.79], ["Mg", -1.65, -1.62, -4.79], ["Mg", 4.8, 1.62, -1.65], ["Mg", 4.85, -1.58, 1.58]], "+2, not settled": [["Cd", 1.63, -1.65, -1.75], ["Te", -0.07, 0.07, 2.98], ["Te", -3.01, 0.06, 0.06], ["Te", 3.02, 0.12, 0.13], ["Te", 0.01, 3.02, 0.05], ["Te", -0.17, -3.02, 0.12], ["Mg", -1.77, 1.81, -1.74], ["Te", -0.13, 0.13, -3.14], ["Mg", -1.9, -1.77, 1.87], ["Mg", 1.79, 1.88, 1.88], ["Mg", 4.73, 1.64, -1.6], ["Mg", 1.57, -4.76, 1.59], ["Cd", 1.54, -1.5, 4.81], ["Mg", 4.79, -1.55, 1.62], ["Mg", -1.7, -4.76, -1.59], ["Cd", -4.8, -1.55, -1.63]], "+1": [["Te", -1.64, -1.61, -1.65], ["Te", 1.67, -1.59, 1.65], ["Te", -1.62, 1.69, 1.64], ["Te", 1.64, 1.69, -1.62], ["Mg", 0.0, -3.19, 0.02], ["Mg", 0.01, 0.05, -3.22], ["Mg", -3.23, 0.03, 0.02], ["Mg", 0.02, 0.05, 3.24], ["Mg", 3.26, 0.06, 0.02], ["Mg", 0.03, 3.31, 0.03], ["Te", -1.58, -4.81, 1.61], ["Te", 1.6, -4.82, -1.56], ["Te", -1.58, -1.55, 4.86], ["Te", -4.85, -1.55, 1.62], ["Te", 1.59, -1.53, -4.87], ["Cd", 3.12, -3.05, -3.1]], "0": [["Cd", -0.17, 0.15, -2.68], ["Te", 1.82, 1.98, -0.69], ["Te", -1.99, -1.83, -0.68], ["Te", 1.47, -1.53, 2.19], ["Te", -1.72, 1.67, 2.19], ["Mg", 3.23, 0.05, 0.67], ["Mg", -0.09, -3.28, 0.66], ["Mg", -0.12, 3.38, 0.66], ["Mg", -3.43, 0.07, 0.68], ["Cd", -0.13, 0.08, 3.93], ["Te", 1.49, -1.54, -4.35], ["Te", 4.69, -1.56, -1.03], ["Te", -1.78, 1.73, -4.41], ["Te", 1.52, -4.74, -1.05], ["Mg", 3.06, -3.09, -2.69], ["Te", -1.74, 4.87, -1.04]], "-1": [["Cd", 0.41, 0.41, 2.65], ["Te", 2.31, -1.43, 0.51], ["Te", -1.48, 2.28, 0.53], ["Mg", -1.65, -1.67, 1.53], ["Te", -1.12, -1.09, -2.47], ["Mg", 0.3, -2.91, -0.79], ["Mg", -2.96, 0.37, -0.86], ["Te", 2.05, 2.04, -2.4], ["Mg", 0.43, 3.72, -0.86], ["Mg", 3.76, 0.44, -0.89], ["Cd", 0.48, 0.48, -4.22], ["Te", -4.4, -1.28, 0.81], ["Te", -1.29, -1.25, 4.31], ["Te", -1.32, -4.44, 0.84], ["Te", 2.1, 2.08, 4.18], ["Mg", 3.66, -2.78, 2.54]]}}}, "notes": {"on all the methods": ["Charges from +6 to −3 were calculated, in a supercell of 48 atoms whose images lie 11.2 Å apart. There, at one mean-value k-point, away from Γ, VASP relaxed 266 defect structures with PBEsol, and then, with r²SCAN+rVV10, the best at each charge that the defect held. A relaxation stops, often at its first step in the second functional, once it is predicted to gain under 4 meV more in the first or 8 meV in the second (16 after its first step), and that gain is counted. One that runs out of steps may have up to 50 meV left. The size correction (after Kumagai and Oba) uses a static permittivity of 7.9. Of the structures in PBEsol, 168 began from random places, at charges of +4, +3, +2, +1, 0, −1 and −2, and two of these came to no usable end. An earlier best structure at each such charge was also relaxed further in PBEsol, towards a tolerance of 0.2 meV. Where PBEsol left other forms near the best there, the lowest few were relaxed in r²SCAN+rVV10 too. Last, eleven in PBEsol began from the best structure of a nearby charge. That stage, with its finds carried to nearby charges, lowered the first supercell's own state by 0.19 eV at 0. Since the first supercell's size can decide between close structures, two more of them, at charges of +2 and 0, were relaxed in r²SCAN+rVV10 in a larger one too. No clearly lower state came of that. After all that, three more structures were supplied, since other runs of ours suggested a lower state or a further stable charge. At +4 there was one that we had reached by relaxations, at this charge or others, from a structure that our searches by DFT had found for another guest in this crystal. At +1 and −1 there were two that we had reached by relaxations, at this charge or others, in a further search of spins on some of the structures that this study had found in PBEsol. Each was relaxed in r²SCAN+rVV10 in the first supercell and, if it was sound there, in the larger one, which decides. That lowered r²SCAN+rVV10's own state by 0.41 eV at +4, 0.31 eV at +1 and 0.42 eV at −1. Each form that we had reached so was also tried in PBEsol at any nearby charge where it seemed promising, and only the best were supplied.", "The search was cut short on the side of more negative charges, so one that isn't counted may be stable near the conduction band.", "But for what was supplied, only its likeliest places and some random ones were calculated, so a lower one may have been missed.", "A guest that takes a host atom's site, and leaves that atom between the others, can count as this defect too, but the search often misses such forms. The values aren't compared with those of the two as separate defects, which may cost less.", "Only the nearest neighbours are listed, so longer bonds may be left out.", "Every value leaves out spin–orbit coupling, which in r²SCAN+rVV10 narrows the host's gap by 0.26 eV (11%). It is strong in the 5d shell of W, so any level or spin that involves that shell is less sure.", "The host was relaxed with its symmetry kept. On a coarser k-mesh that both codes took, VASP's gap with the supercell's PAW files differs from our DFT code's in HSE06 by −0.081 eV (−3.0%), and in DD-RSH-CAM by −0.085 eV (−2.5%). The conduction-band bottom is set by our DFT code's gap, so depths below it from VASP's cells would change by as much against VASP's own.", "DD-RSH-CAM's share of exact exchange comes from the electronic permittivity in r²SCAN, and wasn't made self-consistent. Fitted to the screening in the random-phase approximation on r²SCAN's bands, its inverse range is 1.11 Å⁻¹.", "The search can still miss a lower structure. In 91 settled defects of a random sample, twelve further random starting structures at each charge that they held lowered the least energy at some Fermi level by over 0.1 eV in 11, in r²SCAN's first supercell. The median of those falls was 0.4 eV (17% of the gap), and the largest 1.9 eV. Counting unstable charges too, 27 of 424 states fell by over 0.1 eV. This record's search had one more round than was tested there, and how often that still misses a structure wasn't measured.", "At a charge of 0, the search's last stage replaced its earlier state, for a gain of under 0.5 eV. That earlier state could still be the lower in a larger supercell or a hybrid.", "To scale any error here, 0.1 eV is 3.6% of this crystal's gap in HSE06. The tests and other runs of ours that the methods' notes cite mostly used earlier builds of the programs."], "on r²SCAN+rVV10": ["Aligned by the mean electrostatic potential, HSE06's valence-band top lies 0.29 eV below r²SCAN+rVV10's, and its conduction-band bottom 0.06 eV above r²SCAN+rVV10's, whose gap is 2.40 eV with the supercell's settings. Unless it is said below, a deep level stays put while those edges move, so its depth changes by that edge's shift.", "With r²SCAN+rVV10, VASP also relaxed the states that are stable or nearly so in a larger supercell, of 96 atoms whose images lie 15.8 Å apart, and corrected them likewise. That changed their energies by −0.05 eV at +4, −0.04 eV at +3, −0.03 eV at +2, +0.03 eV at +1, +0.01 eV at 0, +0.01 eV at −1 and +0.09 eV at −2. The results include those changes, while the structures and the relaxation that follows a capture are the first cell's. Any other charge takes the change of the nearest one that was repeated. Counting from the valence-band top, the first cell alone gave (+4/+3) at 0.04 eV; (+3/+2) at 0.74 eV; (+2/+1) at 1.06 eV; (+1/0) at 2.11 eV; (0/−1) at 2.50 eV.", "At a charge of +4, with two unpaired electrons and 94% of the atoms' spin on one W, it has 4 Te at 2.61 to 2.68 Å, and one Mg atom has moved 3.2 Å away from it. At a charge of +3, with three unpaired electrons and 97% of the atoms' spin on one W, it has 6 Te at 2.98 to 3.02 Å, 3 Mg at 3.12 to 3.18 Å and 1 Cd at 3.15 Å. At a charge of +2, with two unpaired electrons and 96% of the atoms' spin on one W, it has 1 Cd at 2.90 Å, 6 Te at 2.98 to 3.14 Å and 3 Mg at 3.07 to 3.20 Å. At a charge of +1, with five unpaired electrons and 92% of the atoms' spin on one W, it has 4 Te at 2.83 to 2.86 Å and 6 Mg at 3.19 to 3.31 Å. At a charge of 0, with four unpaired electrons and 94% of the atoms' spin on one W, it has 1 Cd at 2.69 Å and 4 Te at 2.78 to 3.24 Å.", "At a charge of +3 the defect can capture an electron from the conduction-band bottom, which frees 2.00 eV. Of that relaxation, 0.07 eV is the correction for the cell's size, mostly for the ions' polarisation beyond it. The motion and its forces are only those within the cell. By the forces that set off that motion, the phonons' mean energy is 25 meV, and so the Huang–Rhys factor is 9.2. That makes the band 0.18 eV wide at half its height in the cold, and 0.27 eV at 300 K. The two states' parabolas cross 3.4 eV up, which is the classical barrier to capture without light. Any error in HSE06's gap passes into these energies. Stiff modes rule the phonons' mean energy, so the Huang–Rhys factor is a lower bound. This isn't the light of a transition within W's own d or f shells, which wasn't calculated. In our tests of an earlier version of this method in GaN, emission peaks were 0.15 to 0.9 eV too low, or 4 to 26% of its gap.", "At a charge of −2 at least one starting structure didn't settle, or moved atoms too far out for this cell, and is left out. Where W has a partly filled d or f shell, its levels are less sure, since r²SCAN misplaces such a shell. The spin isn't settled, since in the first supercell, with four unpaired electrons the charge of +2 lies only about 0.05 eV higher than with two. That near the valence-band top, and at so high a charge, (+4/+3) may not lie in the gap at all, given the error of the correction for the cell's size.", "With the Fermi level at the valence-band top, the formation energy is 5.28 eV at a charge of +6, 3.67 eV at +5 and 15.50 eV at −3. By these runs those charges are never stable, and in a larger cell the defect may not keep them.", "The size correction reaches 3.2 eV in the first supercell, so the energy at a charge of +4 and +3 is less sure. The level (+4/+3) lies inside r²SCAN's own valence band, and would leave the gap if it moved with that edge to HSE06's. Its structure at a charge of −1 isn't described here, and may differ by bonds that are broken or made. HSE06 often makes so wide a gap too narrow, by a few tenths of an eV or, in the widest, by over 2 eV, so levels may lie further from one edge or both than is given, and one just inside the true gap may be missed. The edges' error also passes into the formation energies of charged states, and of those with a shallow or localised carrier.", "The chemical potentials rest on energies at 0 K in r²SCAN+rVV10, by our DFT code, of the elements, the host and any competing phases, each relaxed within its symmetry and searched for lower magnetic states in small cells. Those phases were picked from lists of known and predicted crystals by earlier calculations and learned potentials' estimates, so one may have been missed. Unmeasured cells that seem to be only the host with a little of the guest weren't counted.", "At a charge of +4 it has in effect taken one Mg's site in the first supercell, so the atom without a site is the host's."], "on HSE06": ["Our DFT code then relaxed the perfect cell and 19 of the defect's structures in HSE06, on the same lattice but without dispersion forces. The perfect cell's atoms hardly moved. The valence-band top and the gap of 2.75 eV are HSE06's by our DFT code for the crystal's own cell, whose atoms were relaxed likewise, but on a k-mesh and with its symmetry kept. That hardly changed the gap.", "At each structure's end our DFT code searched for a lower electronic state, with the net spin free. The atoms were held in that search, so it can miss a state that is lower only once they have moved. For the states that count it found none more than 0.03 eV lower.", "At a charge of +2 the defect was also relaxed from the structure and spin that it has in DD-RSH-CAM, which gave no clearly lower state that it holds tightly. At a charge of +1 the defect was also relaxed from the structure and spin that it has in DD-RSH-CAM, which gave no clearly lower state that it holds tightly. Last, this hybrid relaxed the defect straight from each supplied structure. At +4, +1 and −1 that gave the state that counts, whose gain on relaxing is from there.", "With r²SCAN+rVV10, VASP also relaxed the states that are stable or nearly so in a larger supercell, of 96 atoms whose images lie 15.8 Å apart, and corrected them likewise. That changed their energies by −0.05 eV at +4, −0.04 eV at +3, −0.03 eV at +2, +0.03 eV at +1, +0.01 eV at 0, +0.01 eV at −1 and +0.09 eV at −2. HSE06 wasn't run in that cell, and its energies at those charges are given the same changes. Any other charge takes the change of the nearest one that was repeated.", "As the Fermi level rises through the gap, the defect's charge goes from +3 to +2, then +1, then 0, then −1. (+3/+2) lies 0.76 eV above the valence-band top and 1.99 eV below the conduction-band bottom. (+2/+1) lies 1.10 eV above the valence-band top and 1.65 eV below the conduction-band bottom. (+1/0) lies 2.09 eV above the valence-band top and 0.66 eV below the conduction-band bottom. (0/−1) lies 2.60 eV above the valence-band top and 0.15 eV below the conduction-band bottom.", "Counting from the valence-band top, the study from r²SCAN+rVV10's energies, in the same gap, has (+4/+3) at 0.05 eV; (+3/+2) at 0.75 eV; (+2/+1) at 1.12 eV; (+1/0) at 2.09 eV; (0/−1) at 2.50 eV.", "At a charge of +3, with three unpaired electrons and 83% of the atoms' spin on one W, it has 6 Te at 2.94 to 2.98 Å, 3 Mg at 3.13 to 3.19 Å and 1 Cd at 3.16 Å. At a charge of +2, with two unpaired electrons and 85% of the atoms' spin on one W, it has 1 Cd at 2.91 Å, 6 Te at 2.97 to 3.10 Å and 3 Mg at 3.08 to 3.20 Å. At a charge of +1, with five unpaired electrons and 70% of the atoms' spin on one W, it has 4 Te at 2.82 to 2.86 Å and 6 Mg at 3.20 to 3.31 Å. At a charge of 0, with four unpaired electrons and 79% of the atoms' spin on one W, it has 1 Cd at 2.69 Å and 4 Te at 2.76 to 3.27 Å. At a charge of −1, with three unpaired electrons and 77% of the atoms' spin on one W, it has 1 Cd at 2.72 Å, 3 Te at 2.75 to 2.91 Å and 3 Mg at 2.82 to 3.13 Å, and one Mg atom has moved 1.9 Å towards it.", "The defect's own relaxation in HSE06 gained 0.05 eV at +6, 0.04 eV at +5, 0.01 eV at +4, 0.01 eV at +3, 0.01 eV at +2, 0.01 eV at +1, 0.01 eV at 0, 0.01 eV at −1, 0.02 eV at −2 and 0.02 eV at −3.", "At a charge of +3 the defect can capture an electron from the conduction-band bottom, which frees 1.99 eV. The atoms then move, by 4.5 amu^½ Å in mass-weighted distance, and give 0.24 eV to phonons, so the emission peaks at 1.75 eV. Of that relaxation, 0.07 eV is the correction for the cell's size, mostly for the ions' polarisation beyond it. The motion and its forces are only those within the cell. By the forces that set off that motion, the phonons' mean energy is 24 meV, and so the Huang–Rhys factor is 10.0. That makes the band 0.18 eV wide at half its height in the cold, and 0.27 eV at 300 K. The two states' parabolas cross 3.3 eV up, which is the classical barrier to capture without light. Any error in HSE06's gap passes into these energies. Stiff modes rule the phonons' mean energy, so the Huang–Rhys factor is a lower bound. This isn't the light of a transition within W's own d or f shells, which wasn't calculated. This hybrid's light, as it's calculated here, wasn't checked against measurement.", "At a charge of −2 at least one starting structure didn't settle, or moved atoms too far out for this cell, and is left out. Where W has a partly filled d or f shell, its levels are less sure, since its starting structures and spins come mostly from semilocal functionals, and a hybrid too can misplace such a shell.", "HSE06 often makes so wide a gap too narrow, by a few tenths of an eV or, in the widest, by over 2 eV, so levels may lie further from one edge or both than is given, and one just inside the true gap may be missed."], "on DD-RSH-CAM": ["Our DFT code then relaxed the perfect cell and 17 of the defect's structures in DD-RSH-CAM, on the same lattice but without dispersion forces. The perfect cell's atoms moved by up to 0.01 Å, which gained 0.00 eV, and the defect's structures were given the same moves beforehand. The valence-band top and the gap of 3.36 eV are DD-RSH-CAM's by our DFT code for the crystal's own cell, whose atoms were relaxed likewise, but on a k-mesh and with its symmetry kept. That narrowed the gap by 0.01 eV. DD-RSH-CAM's share of exact exchange falls from 100% at short range to 18% at long range, which is the inverse of the crystal's electronic permittivity, and is half way between at 0.4 Å.", "At each structure's end our DFT code searched for a lower electronic state, with the net spin free. The atoms were held in that search, so it can miss a state that is lower only once they have moved. For the states that count it found none more than 0.03 eV lower.", "Last, this hybrid relaxed the defect straight from each supplied structure. At +4, +1 and −1 that gave the state that counts, whose gain on relaxing is from there.", "With r²SCAN+rVV10, VASP also relaxed the states that are stable or nearly so in a larger supercell, of 96 atoms whose images lie 15.8 Å apart, and corrected them likewise. That changed their energies by −0.05 eV at +4, −0.04 eV at +3, −0.03 eV at +2, +0.03 eV at +1, +0.01 eV at 0, +0.01 eV at −1 and +0.09 eV at −2. DD-RSH-CAM wasn't run in that cell, and its energies at those charges are given the same changes. Any other charge takes the change of the nearest one that was repeated.", "As the Fermi level rises through the gap, the defect's charge goes from +3 to +2, then +1, then 0, then −1. (+3/+2) lies 0.98 eV above the valence-band top and 2.38 eV below the conduction-band bottom. (+2/+1) lies 1.37 eV above the valence-band top and 1.99 eV below the conduction-band bottom. (+1/0) lies 2.54 eV above the valence-band top and 0.82 eV below the conduction-band bottom. (0/−1) lies 3.11 eV above the valence-band top and 0.25 eV below the conduction-band bottom.", "Counting from the valence-band top, the study from r²SCAN+rVV10's energies, in HSE06's gap of 2.8 eV, has (+4/+3) at 0.05 eV; (+3/+2) at 0.75 eV; (+2/+1) at 1.12 eV; (+1/0) at 2.09 eV; (0/−1) at 2.50 eV. That puts (+4/+3) 2.71 eV, (+3/+2) 2.00 eV, (+2/+1) 1.63 eV, (+1/0) 0.66 eV and (0/−1) 0.25 eV below HSE06's conduction-band bottom.", "At a charge of +3, with three unpaired electrons and 86% of the atoms' spin on one W, it has 6 Te at 2.94 to 2.98 Å, 3 Mg at 3.14 to 3.19 Å and 1 Cd at 3.19 Å. At a charge of +2, with four unpaired electrons and 79% of the atoms' spin on one W, it has 5 Te at 2.92 to 3.06 Å, 3 Mg at 3.05 to 3.12 Å and 1 Cd at 3.11 Å. At a charge of +1, with five unpaired electrons and 72% of the atoms' spin on one W, it has 4 Te at 2.82 to 2.85 Å and 6 Mg at 3.21 to 3.31 Å. At a charge of 0, with four unpaired electrons and 80% of the atoms' spin on one W, it has 1 Cd at 2.71 Å and 4 Te at 2.76 to 3.28 Å. At a charge of −1, with three unpaired electrons and 79% of the atoms' spin on one W, it has 1 Cd at 2.74 Å, 3 Te at 2.75 to 2.92 Å and 3 Mg at 2.84 to 3.13 Å, and one Mg atom has moved 1.9 Å towards it.", "The defect's own relaxation in DD-RSH-CAM gained 0.06 eV at +6, 0.05 eV at +5, 0.01 eV at +4, 0.02 eV at +3, 0.03 eV at +2, 0.01 eV at +1, 0.02 eV at 0, 0.02 eV at −1, 0.03 eV at −2 and 0.03 eV at −3.", "At a charge of +2 the defect can capture an electron from the conduction-band bottom, which frees 1.99 eV. The atoms then rearrange, by 38.0 amu^½ Å in mass-weighted distance, and give 1.08 eV to phonons, so the emission peaks at 0.90 eV. Of that relaxation, 0.13 eV is the correction for the cell's size, mostly for the ions' polarisation beyond it. The motion and its forces are only those within the cell. An atom moves by 1.5 Å or more, even to the nearest copy of the final structure. Any error in DD-RSH-CAM's gap passes into these energies. So this capture's relaxation may include a step from one well to another, which one pair of parabolas doesn't describe, and no phonon energy, Huang–Rhys factor, barrier or width is given. This isn't the light of a transition within W's own d or f shells, which wasn't calculated. This hybrid's light, as it's calculated here, wasn't checked against measurement.", "At a charge of −2 at least one starting structure didn't settle, or moved atoms too far out for this cell, and is left out. Where W has a partly filled d or f shell, its levels are less sure, since its starting structures and spins come mostly from semilocal functionals, and a hybrid too can misplace such a shell."]}, "run_times": ["HSE06 single point, with a search for lower states, in our DFT code (48 atoms): 219 s on 8 vCPUs (AMD EPYC).", "HSE06 relaxation, with a search for lower states, in our DFT code, 17 runs (48 to 49 atoms): 130 to 2,424 s each on 8 vCPUs (AMD EPYC, Intel Xeon).", "HSE06 band edges of the host in our DFT code, 2 runs (8 atoms): 9 to 11 s each on 16 vCPUs (AMD EPYC).", "HSE06 relaxation of the host's own cell in our DFT code (8 atoms): 12 s on 8 vCPUs (Intel Xeon).", "DD-RSH-CAM single point, with a search for lower states, in our DFT code (48 atoms): 329 s on 8 vCPUs (AMD EPYC).", "DD-RSH-CAM relaxation, with a search for lower states, in our DFT code, 16 runs (48 to 49 atoms): 253 to 3,176 s each on 8 vCPUs (AMD EPYC, Intel Xeon).", "DD-RSH-CAM band edges of the host in our DFT code, 2 runs (8 atoms): 10 to 13 s each on 16 vCPUs (AMD EPYC).", "DD-RSH-CAM relaxation of the host's own cell in our DFT code (8 atoms): 51 s on 8 vCPUs (Intel Xeon).", "HSE06 relaxation, with a search for lower states, in our DFT code, 3 runs (49 atoms): 20 to 21 s each on one H100.", "HSE06 single point, with a search for lower states, in our DFT code (49 atoms): 41 s on one H100.", "DD-RSH-CAM relaxation, with a search for lower states, in our DFT code, 4 runs (49 atoms): 33 to 35 s each on one H100.", "DD-RSH-CAM single point, with a search for lower states, in our DFT code (49 atoms): 23 s on one H100.", "HSE06 single point of a reference in our DFT code (1 atoms): 14 s on 8 vCPUs (AMD EPYC).", "r²SCAN+rVV10 single point, with a search for lower states, in our DFT code, 7 runs (48 to 49 atoms): 113 to 232 s each on 8 vCPUs (AMD EPYC 9755, Intel Xeon).", "r²SCAN+rVV10 single point of a reference in our DFT code (1 atoms): 9 s on 8 vCPUs (Intel Xeon)."]}